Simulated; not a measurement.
{"formula": "RbGd2CuS4", "space_group": "Cmcm", "property": "surface energy and band edges", "of": {"face": "(0 0 1)", "terminations": ["RbCuS, with S at 1.93 Å beneath it as cut", "S, with Gd at 0.68 Å beneath it as cut"]}, "method": {"name": "r²SCAN on a slab, with HSE06 for the band edges that are marked so", "program": "dft", "known_error": "Magnets with a gap are untested, and on ten faces of other crystals ionisation energies were on average 0.8 eV too low in r²SCAN and 0.4 eV off in HSE06, and up to 1.7 and 1.1 too low."}, "notes": ["The slab was started in the crystal's magnetic order, and no other was tried at the face.", "The band edges are the crystal's own, and leave out the face's states in the gap, which either side may hold.", "The moments are sizes, for each element's outermost atoms, however deep those lie. Each is within a sphere whose radius is about 0.4 of its atom's shortest bond, so a change in that bond at the face changes the value by that alone.", "The cut breaks 10.8 Rb–S (3.34 to 3.75 Å), 3.6 Cu–S (2.33 Å) and 3.6 Gd–S (2.73 Å) bonds per nm², besides 7.2 Gd–Cu (3.32 Å) contacts, for the two new faces together.", "The slab's two sides differ, so its energy and stress are their means, and any pair of numbers is in the order of the terminations.", "The slab's atoms weren't shaken in DFT, so any distortion that orders the orbitals at the face may have been missed. In our tests with a U on six faces whose ions have a choice of orbitals, shaking lowered two surface energies, by 12 and 23%.", "The slab is bare and stoichiometric. A learned potential (PET-OMat, with Tb for Gd) chose its cut and starting positions, from which r²SCAN relaxed it, with its middle held. A reconstruction may have been missed.", "The remaining notes are on the crystal's structure and ground state.", "The gap in r²SCAN is typically 20 to 30% too narrow, by our tests.", "r²SCAN can choose the wrong magnetic order, or give one to a crystal that really has none."], "structure": {"cell": {"a": 4.009, "b": 13.836, "c": 13.821}, "sites": [["Rb", "4c", 0, 0.1062, 0.25], ["Gd", "8f", 0, 0.3656, 0.0613], ["Cu", "4c", 0, 0.8339, 0.25], ["S", "4a", 0, 0, 0], ["S", "4c", 0, 0.423, 0.25], ["S", "8f", 0, 0.2601, 0.6103]], "relaxed_in": "r²SCAN", "starting_structure": "a measured one from the Crystallography Open Database", "slab": {"atoms": 32, "thickness_A": 27.6, "surface_cell": {"a": 4.01, "b": 7.2, "gamma": 73.8}}}, "values": {"mean_surface_energy_J_per_m2": 0.52, "ionisation_energy_eV": [4.05, 5.11], "electron_affinity_eV": [2.81, 3.87], "ionisation_energy_hse06_eV": [4.68, 5.64], "electron_affinity_hse06_eV": [2.72, 3.68], "filled_surface_states_above_valence_top_eV": 0.21, "mean_tensile_surface_stress_averaged_over_directions_N_per_m": 0.2, "outer_atoms_move_out_from_slab_middle_A": [{"Rb": -0.05, "Cu": -0.3, "S": 0.07}, {"S": -0.03}], "moment_within_spheres_of_topmost_atoms_μB": [{"Gd": 6.96}, {"Gd": 6.95}], "their_moment_within_spheres_in_the_crystal_μB": [{"Gd": 6.95}, {"Gd": 6.95}]}, "ground_state": {"method": "r²SCAN", "program": "dft", "energy_above_hull_meV_per_atom": 0, "magnetic_order": "antiferromagnetic"}, "notes_on_the_results": {"notes": ["Another cut of this face gives 0.55 J/m²."]}, "run_times": {"this_property": ["The learned potential PET-OMat, first guess at the structure, which DFT may not use (16 atoms): 21 s on 4 vCPUs (Intel Xeon).", "The learned potential PET-OMat, screening and relaxations of candidate slabs, 3 runs (at most 96 atoms): from 36 s (1 face) to 5.1 min (14 faces) on 16 vCPUs, summing to 6.4 min.", "r²SCAN single point, 10 runs (spin-polarised, cell with vacuum): from 26 s (96 atoms, 1 k-point) to 3.2 min (144 atoms, 4 k-points) on 16 vCPUs (AMD EPYC), summing to 14 min.", "r²SCAN single point, 3 runs (16 atoms, spin-polarised): from 27 s (9 k-points, cell with vacuum) to 39 s (48 k-points) on 4 vCPUs (AMD EPYC), summing to 1.7 min.", "r²SCAN single point, 3 runs (spin-polarised): from 67 s (16 atoms, 30 k-points) to 12 min (32 atoms, 63 k-points) on 4 vCPUs, summing to 15 min.", "r²SCAN single point (64 atoms, 6 k-points, spin-polarised, cell with vacuum): 1.8 min on 16 vCPUs (AMD EPYC).", "r²SCAN relaxation in a fixed cell, 6 runs (spin-polarised, cell with vacuum): from 24 s (16 atoms, 16 k-points, 5 steps) to 5.4 min (64 atoms, 12 k-points, 5 steps) on 16 vCPUs (AMD EPYC), summing to 15 min.", "r²SCAN relaxation in a fixed cell (144 atoms, 4 k-points, spin-polarised, cell with vacuum, 7 steps): 7.8 min on 32 vCPUs (AMD EPYC).", "r²SCAN single point with band energies, 4 runs (spin-polarised, cell with vacuum): from 92 s (32 atoms, 15 k-points, bands at 32 k-points) to 13 min (144 atoms, 4 k-points, bands at 12 k-points) on 16 vCPUs (AMD EPYC), summing to 26 min.", "r²SCAN single point with band energies (16 atoms, 24 k-points, bands at 1 k-point, spin-polarised): 28 s on 4 vCPUs (AMD EPYC).", "HSE06 single point, 5 runs (spin-polarised): from 40 s (16 atoms, 24 k-points) to 3.8 min (32 atoms, 8 k-points, cell with vacuum) on 16 vCPUs (AMD EPYC), summing to 13 min.", "r²SCAN relaxation in a fixed cell (64 atoms, 4 k-points, spin-polarised, cell with vacuum, 5 steps): 2.0 min on 16 vCPUs (AMD EPYC).", "Together these used 26 vCPU-hours.", "These runs were for 4 cuts of its faces together."]}}